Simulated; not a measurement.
{"formula": "KBaHg6", "space_group": "P-6m2", "property": "relaxed structure and formation energy", "method": {"name": "r²SCAN", "program": "our DFT code", "known_error": "On alloys and other crystals with few anions or none in our tests, it missed measured formation enthalpies by 0.05 eV per atom and volumes by 1.5% on average. Its competing phases and elements may have used any of our builds. Put on one zero, their energies agreed within 0.13 meV per atom in nine of ten, but about one magnetic run in fifty ended in another state."}, "notes": ["A learned potential took the relaxation's first steps, and DFT finished it. No distortion of lower symmetry was looked for, except any that an order of spins or orbitals brings, so the crystal may be unstable against one.", "The values with spin–orbit coupling rest on a further run, with no atom moved. All the others leave it out. In our tests on six compounds, our DFT code and VASP differed by 0.01 eV per atom on average in the coupling's effect on the formation energy.", "The hull is built from a list of measured and predicted phases of these elements, in the same method. Most of those were relaxed by a learned potential and then loosely by DFT, which in a few left the potential's cell as it was.", "The states at the Fermi level are averaged over about 0.1 eV.", "A label such as Hg1 counts that element's sites, in the structure's order.", "The formation energy is relative to bcc K, bcc Ba and solid Hg.", "Our list of phases has no other structure of this formula, so none was compared."], "values": {"formation_energy_eV_per_atom": -0.367, "energy_above_hull_meV_per_atom": 17, "cohesive_energy_eV_per_atom": 1.08, "band_gap_eV": 0.0, "states_at_fermi_level_per_eV_per_atom": 0.51, "unenhanced_sommerfeld_coefficient_mJ_per_K2_per_mol_of_atoms": 1.21, "density_g_per_cm3": 9.54, "volume_Å3_per_atom": 30.04, "magnetic_order": "none", "formation_energy_with_spin_orbit_eV_per_atom": -0.378, "band_gap_with_spin_orbit_eV": 0.0, "states_at_fermi_level_with_spin_orbit_per_eV_per_atom": 0.51, "dimensions_of_bonding": 3, "is_polar": false, "nearest_neighbours_Å": {"Hg–Hg": 3.22, "K–Hg": 3.5, "Ba–Hg": 3.52}, "neighbours": {"K": "12 Hg (6 at 3.50 and 6 at 3.62 Å) [anticuboctahedron]", "Ba": "12 Hg (6 at 3.52 and 6 at 3.62 Å) [anticuboctahedron]", "Hg1": "6 Hg (2 at 3.22 and 4 at 3.25 Å), 2 Ba at 3.52 Å and 2 K at 3.62 Å", "Hg2": "6 Hg (4 at 3.25 and 2 at 3.29 Å), 2 K at 3.50 Å and 2 Ba at 3.62 Å"}, "lowest_mixture_of_other_formulas": [{"formula": "BaHg4", "space_group": "I4/m", "share_of_atoms": 0.625, "formation_energy_eV_per_atom": -0.436, "structure_is_from": "Alexandria"}, {"formula": "KHg2", "space_group": "Imma", "share_of_atoms": 0.375, "formation_energy_eV_per_atom": -0.297, "structure_is_from": "the Materials Project"}], "energy_above_that_mixture_meV_per_atom": 17}, "structure": {"cell": {"a": 7.228, "c": 5.311}, "sites": [["K", "1a", 0, 0, 0], ["Ba", "1d", "1/3", "2/3", 0.5], ["Hg", "3j", 0.5182, 0.4818, 0], ["Hg", "3k", 0.8183, 0.1817, 0.5]], "relaxed_in": "r²SCAN", "before_relaxation": {"source": "a calculated one from the Open Quantum Materials Database", "space_group": "P-6m2", "cell": {"a": 7.294, "c": 5.482}, "sites": [["K", "1a", 0, 0, 0], ["Ba", "1d", "1/3", "2/3", 0.5], ["Hg", "3j", 0.5168, 0.4832, 0], ["Hg", "3k", 0.8209, 0.1791, 0.5]]}}, "notes_on_the_results": {"notes": ["The relaxed crystal is itself among the listed phases, one from OQMD.", "No lower state came from starting with parallel spins."]}, "run_times": {"relaxation_and_ground_state": ["The learned potential PET-MAD, first guess at the structure, which DFT may not use (8 atoms): 6 s on 4 vCPUs (AMD EPYC).", "Our DFT code, r²SCAN single point, 5 runs (8 atoms): from 9 s (175 k-points, spin-polarised, light settings) to 27 s (490 k-points) on 4 vCPUs, summing to 68 s.", "Our DFT code, r²SCAN relaxation (8 atoms, 175 k-points, 4 steps): 12 s on 4 vCPUs (Intel Xeon 6975P-C).", "Our DFT code, r²SCAN single point with band energies (8 atoms, 288 k-points, bands at 104 k-points): 49 s on 4 vCPUs (Intel Xeon Platinum 8488C).", "Our DFT code, r²SCAN single point with density of states (8 atoms, 96 k-points, 768-point k-mesh for the density of states): 16 s on 4 vCPUs (AMD EPYC 9R45).", "Our DFT code, r²SCAN+SOC single point with density of states (8 atoms, 96 k-points, 768-point k-mesh for the density of states): 3.3 min on 4 vCPUs (AMD EPYC 7R43).", "Together these used 23 vCPU-minutes."]}}